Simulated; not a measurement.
{"formula": "Hf3Rh2Ir", "space_group": "P-3m1", "property": "Mössbauer parameters", "of": {"nucleus": "193Ir"}, "method": {"name": "r²SCAN", "program": "dft", "known_error": "These runs use's own PAW data, which differ from the ground state's."}, "notes": ["Spin–orbit coupling is left out, which can move the gradients at and beside Hf and Ir. In our tests it moved some heavy elements' by next to nothing, and Bi's in Bi₂Se₃ by over half."], "values": {"sites": {"Ir": {"isomer_shift_mm_per_s": 2.18, "quadrupole_splitting_mm_per_s": 0.13, "Vzz_1e21_V_per_m2": 0.87, "asymmetry": 0, "Vzz_axis": "along c (towards a neighbouring Hf)"}}}, "structure": {"cell": {"a": 4.607, "c": 5.646}, "sites": [["Hf", "1a", 0, 0, 0], ["Hf", "2d", "1/3", "2/3", 0.3356], ["Rh", "2d", "1/3", "2/3", 0.8479], ["Ir", "1b", 0, 0, 0.5]], "relaxed_in": "r²SCAN", "starting_structure": "a calculated one from the Alexandria database"}, "ground_state": {"method": "r²SCAN", "program": "dft", "energy_above_hull_meV_per_atom": 77, "magnetic_order": "none"}, "notes_on_the_results": {"notes": ["The parameters are for atoms at rest. Velocities are for the γ ray of 73 keV. The splitting has the sign of eQVzz, for the ground level's tabulated quadrupole moment Q of +751 mb (Stone, IAEA, INDC(NDS)-0833, 2021).", "By Löwdin's projections in the DFT code, Ir's d orbitals hold 7.97 electrons, and dxy + dx²−y² − (dxz + dyz)/2 − dz² is −0.02, with z along the axis of Vzz. These counts move charge from anions to cations, so they compare only between sites with like neighbours, and to about 0.03 electron. A positive imbalance makes Vzz more positive, but uneven p orbitals, which aren't counted, often outweigh it.", "The isomer shift is against Ir metal, from the density at the nucleus by a straight line that is fitted to the measured shifts of 7 sites. So few sites make the known error itself unsure, and five of them are complex ions, which we calculated in salts of our own choice."]}, "run_times": {"this_property": ["r²SCAN single point with electric field gradients (6 atoms, 3,888 k-points): 75 s on 4 vCPUs (Intel Xeon).", "r²SCAN single point with electric field gradients on a coarser k-mesh as a check (6 atoms, 2,112 k-points): 35 s on 4 vCPUs (Intel Xeon).", "r²SCAN single point (6 atoms, 972 k-points): 21 s on 4 vCPUs (AMD EPYC).", "Together these used 8.7 vCPU-minutes."]}}